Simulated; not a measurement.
{"formula": "Mg2Pd9Sb", "space_group": "P4/mmm", "property": "relaxed structure and formation energy", "method": {"name": "r²SCAN", "program": "dft", "known_error": "On alloys and other crystals with few anions or none in our tests, it missed measured formation enthalpies by 0.05 eV per atom and volumes by 1.5% on average. Its competing phases and elements may have used any of our builds. Put on one zero, their energies agreed within 0.13 meV per atom in nine of ten, but about one magnetic run in fifty ended in another state."}, "notes": ["A learned potential took the relaxation's first steps, and DFT finished it. No distortion of lower symmetry was looked for, except any that an order of spins or orbitals brings, so the crystal may be unstable against one.", "The values with spin–orbit coupling rest on a further run, with no atom moved. All the others leave it out.", "The hull is built from a list of measured and predicted phases of these elements, in the same method. Most of those were relaxed by a learned potential and then loosely by DFT, which in a few left the potential's cell as it was.", "In our tests the cohesive energies of 22 transition metals missed by 0.4 eV per atom on average, and a compound carries its elements' errors in proportion.", "The states at the Fermi level are averaged over about 0.1 eV.", "A label such as Pd1 counts that element's sites, in the structure's order.", "The formation energy is relative to hcp Mg, fcc Pd (ferromagnetic in r²SCAN, unlike the real metal; the moments lower that metal by about 10 meV per Pd atom) and rhombohedral Sb.", "Our list of phases has no other structure of this formula, so none was compared."], "values": {"formation_energy_eV_per_atom": -0.444, "energy_above_hull_meV_per_atom": 15, "cohesive_energy_eV_per_atom": 4.02, "band_gap_eV": 0.0, "states_at_fermi_level_per_eV_per_atom": 0.82, "unenhanced_sommerfeld_coefficient_mJ_per_K2_per_mol_of_atoms": 1.93, "density_g_per_cm3": 10.05, "volume_Å3_per_atom": 15.54, "magnetic_order": "none", "formation_energy_with_spin_orbit_eV_per_atom": -0.44, "band_gap_with_spin_orbit_eV": 0.0, "states_at_fermi_level_with_spin_orbit_per_eV_per_atom": 0.8, "dimensions_of_bonding": 3, "is_polar": false, "nearest_neighbours_Å": {"Mg–Pd": 2.76, "Pd–Pd": 2.78, "Pd–Sb": 2.81}, "neighbours": {"Mg": "12 Pd (4 at 2.76 and 8 at 2.81 Å) [cuboctahedron]", "Pd1": "4 Sb at 2.81 Å and 8 Pd at 2.82 Å [cuboctahedron]", "Pd2": "4 Mg at 2.76 Å and 8 Pd (4 at 2.79 and 4 at 2.81 Å) [cuboctahedron]", "Pd3": "8 Pd (4 at 2.78 and 4 at 2.79 Å) and 4 Mg at 2.81 Å [cuboctahedron]", "Pd4": "8 Pd (2 at 2.78, 4 at 2.81 and 2 at 2.82 Å), 2 Mg at 2.81 Å and 2 Sb at 2.82 Å [cuboctahedron]", "Sb": "12 Pd (4 at 2.81 and 8 at 2.82 Å) [cuboctahedron]"}, "shortest_distances_of_other_pairs_Å": {"Mg–Mg": 3.84, "Sb–Sb": 3.97, "Mg–Sb": 3.99}, "lowest_mixture_of_other_formulas": [{"formula": "MgPd3", "space_group": "I4/mmm", "share_of_atoms": 0.444, "formation_energy_eV_per_atom": -0.471, "structure_is_from": "the Materials Project"}, {"formula": "MgPd5Sb", "space_group": "P4/mmm", "share_of_atoms": 0.389, "formation_energy_eV_per_atom": -0.508, "structure_is_by_analogy": true}, {"formula": "Pd5Sb", "space_group": "C2/m", "share_of_atoms": 0.167, "formation_energy_eV_per_atom": -0.315, "structure_is_by_analogy": true}], "energy_above_that_mixture_meV_per_atom": 15}, "structure": {"cell": {"a": 3.973, "c": 11.811}, "sites": [["Mg", "2g", 0, 0, 0.3375], ["Pd", "1c", 0.5, 0.5, 0], ["Pd", "2e", 0, 0.5, 0.5], ["Pd", "2h", 0.5, 0.5, 0.3346], ["Pd", "4i", 0, 0.5, 0.1695], ["Sb", "1a", 0, 0, 0]], "relaxed_in": "r²SCAN", "before_relaxation": {"source": "a calculated one from the Alexandria database", "space_group": "P4/mmm", "cell": {"a": 3.993, "c": 12.002}, "sites": [["Mg", "2g", 0, 0, 0.3371], ["Pd", "1c", 0.5, 0.5, 0], ["Pd", "2e", 0, 0.5, 0.5], ["Pd", "2h", 0.5, 0.5, 0.3341], ["Pd", "4i", 0, 0.5, 0.1695], ["Sb", "1a", 0, 0, 0]]}}, "notes_on_the_results": {"notes": ["The relaxed crystal is itself among the listed phases, one from Alexandria.", "No lower state came from starting with parallel or opposed spins."]}, "run_times": {"relaxation_and_ground_state": ["The learned potential PET-MAD, first guess at the structure, which DFT may not use (12 atoms): 12 s on 4 vCPUs (AMD EPYC).", "r²SCAN single point, 9 runs (12 atoms): from 10 s (243 k-points, light settings) to 22 s (243 k-points, spin-polarised, light settings) on 4 vCPUs (AMD EPYC), summing to 2.4 min.", "r²SCAN single point, 4 runs (spin-polarised, light settings): from 11 s (12 atoms, 243 k-points) to 23 s (24 atoms, 98 k-points) on 16 vCPUs (AMD EPYC), summing to 73 s.", "r²SCAN relaxation, 2 runs (12 atoms, 5 steps): 10 s (196 k-points) and 14 s (486 k-points) on 16 vCPUs (AMD EPYC).", "r²SCAN single point with band energies (12 atoms, 256 k-points, bands at 126 k-points): 18 s on 16 vCPUs (AMD EPYC).", "r²SCAN single point with density of states (12 atoms, 150 k-points, 1,200-point k-mesh for the density of states): 14 s on 16 vCPUs (AMD EPYC).", "r²SCAN+SOC single point with density of states (12 atoms, 150 k-points, 1,200-point k-mesh for the density of states): 36 s on 16 vCPUs (AMD EPYC).", "Together these used 54 vCPU-minutes."]}}